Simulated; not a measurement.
{"formula": "Fe2B", "space_group": "I4/mcm", "property": "core-level shift in X-ray photoemission", "of": {"line": "B 1s", "reference": "ZrB₂, in space group 191"}, "method": {"name": "r²SCAN without spin–orbit coupling, with a core electron lifted to the Fermi level on one atom in a supercell of 48 atoms, and the valence electrons relaxed (ΔSCF). Our own script subtracts the reference crystal's result", "program": "VASP 6.6.1", "known_error": "Our only tests on magnets were ten lines of Fe, Co, Ni, NiO, Co₃Sn₂S₂, CuBi₂O₄ and VN (to which r²SCAN gives moments), of which divalent Cu's lay 1.5 eV below the measured one, and the others from 0.7 below to 0.4 above, while in ionic oxides without moments most lines were about 1 eV too high."}, "notes": ["The spins were started in the crystal's ferromagnetic order. The reference, ZrB₂, is calculated with no moments allowed, so any shift includes what the moments themselves do.", "A positive shift is a higher binding energy than the reference's. The initial-state part is from the level's depth in the ground state, and the screening part is positive where the hole is screened less well than in the reference. Satellites, vibrations and surfaces are left out.", "The level's depth is from the crystal's own cell, and the screening part from two runs of the supercell with the same settings, with the hole and without. There the hole's atom is a species of its own, and the others may have softer PAW files.", "The reference was calculated at its measured structure.", "The remaining notes are on the crystal's structure and ground state.", "r²SCAN can give a metal moments that are too large, or that the real one lacks, and can choose the wrong order."], "caution": "The crystal's structure or ground state is in some doubt; see the notes after the results.", "structure": {"cell": {"a": 5.09, "c": 4.238}, "sites": [["Fe", "8h", 0.1675, 0.6675, 0], ["B", "4a", 0, 0, 0.25]], "relaxed_in": "r²SCAN", "starting_structure": "a measured one from the Crystallography Open Database"}, "values": {"binding_energy_from_the_fermi_level_eV": 188.04, "binding_energy_shift_eV": 0.14, "initial_state_part_eV": 0.45, "screening_part_eV": -0.31, "counted_from": "the Fermi level", "reference_counted_from": "the Fermi level"}, "ground_state": {"method": "r²SCAN", "program": "our DFT code", "energy_above_hull_meV_per_atom": 0, "magnetic_order": "ferromagnetic"}, "notes_on_the_results": {"notes": ["The remaining notes are on the crystal's structure and ground state.", "Learned potentials relaxed some other structures of this formula and put them higher, and DFT didn't calculate them, so one may still be lower."]}, "run_times": {"this_property": ["VASP, r²SCAN ground state with its core levels, 2 runs: 29 s (3 atoms, 8,379 k-points) and 65 s (6 atoms, 12×12×12 k-mesh, spin-polarised) on 16 vCPUs (AMD EPYC).", "VASP, r²SCAN ΔSCF core-level binding energy from a ground state and a core-hole run, 2 runs: 12 min (81 atoms, 48 k-points) and 20 min (48 atoms, 45 k-points, spin-polarised) on 16 vCPUs.", "Together these used 9.0 vCPU-hours.", "Its runs, timed or not, include those on its reference."]}}